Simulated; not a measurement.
{"material": "amorphous SiO₂/largely crystalline HfO₂ with an oxide layer of 50% Ce and 50% Y", "family": "dipole layers between amorphous silica and largely crystalline hafnia", "design": {"dopant": "Y", "codopant": "Ce", "share": 50}, "added_cations_1e14_per_cm2": {"Ce": 3.63, "Y": 3.63}, "method": "Learned potentials made this structure. NEP89 quenched the two films, and PET-MAD relaxed them, and then, with every mass set to 25 u, melted the middle of the stack at 5000 K, held it at 3200 K for 4.5 ps, cooled it to 1400 K in 9 ps and then to 100 K, and relaxed it. r²SCAN at 500 eV (PAW, Γ point, dipole correction) then relaxed it for up to 12 steps, towards 0.12 eV/Å. Atoms tagged 0 stayed where the potentials put them, and those tagged 2 moved as one body. The undoped stacks' and crystalline oxides' values were calculated beforehand in the DFT code, with the same PAW files. A threshold shift is the vacuum step of a blank, which is the same stack with a layer of HfO₂, less this stack's.", "check_against_measurements": "This method missed its check: for six elements, differences between mean shifts were 0.32 V off, where 0.25 was allowed and predicting no change gives 0.44. That supports a large change's direction, and not its size. The other quantities are unchecked. No measured shift was compared for Ce. Measured with Y alone, in other stacks: −0.14 V for 0.1 nm of its oxide, and −0.22 V for 0.7 nm (Zheng et al., IEEE Transactions on Electron Devices, 2022).", "limits": "There is no silicon channel, gate metal or fixed charge, and the layer was put at the interface by hand. The potentials have no explicit long-range electrostatics. PET-MAD's energies favour large dipoles more than r²SCAN's do, so it probably exaggerates differences between layers. The slab's free faces can set its gap. The melt's height is fixed by an assumed volume for each oxide, which the added thickness mostly repeats.", "note": "This is one small glass. Its step scatters from glass to glass by 0.6 to 1.2 V, depending on the layer, so only the mean of many is a prediction. A state's shares are as the DFT code divides it among the atoms, and another division would give other shares.", "zero_of_the_shifts": "The blank only adds HfO₂ to HfO₂, which should shift nothing, yet its vacuum step lies 0.26 ± 0.05 V from that of the stack with no layer, for an unknown cause. So the zero of these shifts is unsure by about that much, and those from the blank were mostly more negative than the measured ones.", "threshold_shift_of_all_cells_V": {"mean": -0.413, "standard_error": 0.062, "cells": 125, "mean_from_the_stack_with_no_layer": -0.145}, "r2SCAN": {"vacuum_step_hafnia_less_silica_eV": -1.518, "slab_gap_eV": 1.32, "highest_filled_state_shares": {"O": 0.94, "Si": 0.01, "Hf": 0.01, "Ce": 0.01, "Y": 0.03}, "lowest_empty_state_shares": {"O": 0.03, "Si": 0.0, "Hf": 0.0, "Ce": 0.97, "Y": 0.0}, "threshold_shift_V": -0.075, "largest_force_left_eV_per_angstrom": 0.092, "dopants": {"Ce": {"effective_coordination_number": 4.88, "oxygen_bond_angstrom": 2.244, "share_of_its_oxygens_on_Si": 0.53, "share_of_its_oxygens_on_Hf": 0.58}, "Y": {"effective_coordination_number": 5.11, "oxygen_bond_angstrom": 2.25, "share_of_its_oxygens_on_Si": 0.4, "share_of_its_oxygens_on_Hf": 0.75}}, "Si_O_Si_bridges": 41, "oxygens_on_one_Si": 14, "O_O_bonds": 0}, "structure_from_the_learned_potentials": {"cell_angstrom": [10.5, 10.5, 30.0], "elements": "O O O Si O O Si O O Si Si Si O O Si Si O Si O Si O Si Si Si O O Si O Si O O O Si Si O O Si O O Si O O Si O O O O O O O O O O Si O Si Si O O Si O O O O O O O O Si O O O O O O O Hf Hf Hf Hf Hf Hf O Hf O Hf O O O O Hf O Hf O O O Hf O O Hf O O O O O O Hf Hf O O O O Hf Hf O O O O O O O O O O Hf O O O O O Hf Hf Hf Hf O Hf O Hf O O O O O Hf O O O Ce Ce O O O O O Y Ce O O O O Y O Ce Y Y O", "tags": "1001000010000011101111011111001000101000010000101111001100011000011101012112222121111112122211222211221111112121212121112122212122112222121212211111111111111111111111", "positions_angstrom": [[0.579, 10.169, 13.674], [1.394, 6.51, 7.746], [8.62, 4.161, 5.489], [0.775, 6.645, 11.465], [8.257, 10.079, 9.029], [5.277, 7.773, 5.961], [3.845, 8.242, 6.529], [9.301, 0.424, 6.927], [4.905, 8.73, 10.013], [4.896, 7.31, 9.239], [1.675, 0.043, 9.115], [8.517, 4.153, 8.617], [9.757, 8.275, 7.66], [2.667, 0.768, 8.078], [8.201, 10.037, 10.688], [7.206, 2.446, 11.324], [6.054, 2.658, 12.436], [6.628, 7.547, 6.815], [4.549, 6.131, 10.269], [3.5, 0.979, 11.332], [4.076, 2.012, 10.226], [5.526, 10.136, 15.341], [4.367, 3.67, 6.532], [5.41, 9.063, 11.477], [9.648, 9.632, 11.284], [10.326, 5.344, 11.773], [8.754, 4.964, 11.525], [0.476, 7.796, 12.539], [2.022, 5.938, 6.364], [6.277, 7.185, 8.382], [7.025, 9.089, 11.358], [3.202, 4.806, 6.397], [3.911, 0.792, 7.067], [8.727, 9.536, 7.578], [6.514, 2.716, 9.856], [3.847, 7.892, 8.133], [10.134, 9.168, 12.808], [3.892, 2.138, 6.109], [4.679, 3.568, 8.121], [0.535, 7.675, 8.467], [0.061, 2.708, 6.658], [8.443, 3.393, 11.783], [7.195, 4.681, 6.159], [7.486, 8.92, 6.747], [1.434, 8.998, 8.711], [0.747, 5.16, 5.647], [4.7, 10.462, 11.891], [3.81, 9.864, 6.286], [0.314, 7.086, 9.967], [7.82, 0.978, 11.266], [4.825, 7.77, 12.349], [4.663, 5.36, 12.912], [7.202, 4.192, 7.697], [10.064, 4.243, 6.308], [7.79, 5.872, 12.481], [4.017, 6.355, 11.824], [5.148, 2.332, 9.05], [7.341, 6.294, 6.098], [0.371, 0.977, 8.913], [3.319, 6.949, 16.509], [2.288, 0.152, 10.622], [2.702, 7.331, 5.774], [9.688, 4.899, 7.76], [8.979, 2.593, 8.734], [5.714, 4.137, 5.681], [4.711, 6.238, 15.91], [2.3, 5.733, 16.883], [8.373, 5.065, 9.939], [9.943, 1.676, 7.782], [2.392, 6.348, 11.672], [5.21, 1.019, 8.063], [3.13, 1.777, 12.691], [9.876, 0.888, 24.511], [6.602, 5.594, 17.763], [9.949, 9.598, 20.887], [1.127, 3.281, 22.495], [2.88, 4.698, 22.976], [1.127, 2.036, 24.083], [8.133, 7.28, 24.086], [9.882, 0.37, 18.228], [6.379, 4.699, 22.976], [5.274, 4.262, 16.866], [2.535, 8.133, 15.785], [8.331, 2.509, 20.429], [10.277, 1.814, 19.774], [1.247, 8.581, 20.377], [6.243, 2.145, 20.249], [8.139, 8.53, 22.504], [4.635, 10.16, 18.728], [1.129, 5.809, 22.696], [9.88, 9.944, 22.989], [1.131, 8.53, 22.503], [2.884, 0.668, 18.941], [9.767, 4.178, 20.896], [9.883, 8.577, 24.465], [2.878, 8.579, 24.459], [8.128, 2.033, 24.081], [2.877, 3.331, 24.451], [6.385, 4.705, 20.778], [8.491, 3.683, 16.742], [9.878, 3.329, 24.456], [4.628, 0.56, 22.692], [8.944, 6.952, 20.188], [0.947, 7.16, 18.904], [6.434, 9.685, 20.929], [2.833, 4.57, 20.835], [7.707, 5.595, 19.485], [2.616, 5.86, 19.092], [4.63, 5.813, 22.688], [6.576, 7.529, 19.426], [6.376, 3.33, 24.447], [2.762, 2.056, 20.375], [2.877, 9.947, 22.985], [6.137, 1.106, 18.405], [2.883, 6.136, 24.504], [1.83, 1.316, 17.227], [8.131, 0.557, 22.697], [2.844, 7.234, 20.542], [1.204, 9.93, 18.846], [2.842, 9.84, 20.779], [2.878, 0.89, 24.507], [8.048, 0.757, 19.276], [1.126, 0.558, 22.698], [4.626, 3.286, 22.493], [6.378, 9.948, 22.984], [4.307, 4.687, 18.679], [6.38, 6.136, 24.503], [3.854, 3.442, 15.656], [8.134, 3.281, 22.495], [8.131, 5.81, 22.692], [8.15, 8.785, 20.322], [4.549, 3.338, 20.235], [4.627, 2.036, 24.077], [4.632, 7.283, 24.082], [9.879, 6.134, 24.508], [9.88, 4.696, 22.981], [4.374, 2.177, 18.466], [1.13, 7.281, 24.087], [8.215, 3.619, 18.831], [6.381, 8.578, 24.456], [5.672, 8.559, 15.021], [4.63, 8.535, 22.5], [6.376, 0.89, 24.505], [1.042, 3.259, 20.407], [9.123, 5.601, 17.616], [6.497, 2.645, 17.047], [1.376, 4.196, 18.709], [6.287, 7.746, 17.217], [10.042, 7.403, 17.267], [4.052, 0.302, 15.308], [8.052, 7.781, 16.113], [6.449, 0.634, 14.443], [3.879, 7.397, 18.028], [8.857, 9.051, 18.396], [1.808, 10.136, 15.451], [4.779, 2.239, 13.99], [10.362, 9.635, 16.455], [6.416, 10.189, 16.788], [6.918, 4.577, 15.357], [9.014, 1.522, 16.811], [8.457, 10.116, 15.347], [8.796, 8.922, 13.667], [6.394, 6.306, 14.0], [1.701, 3.514, 16.647], [4.656, 8.494, 20.264], [10.238, 3.756, 15.918]]}, "structure_after_r2SCAN": {"cell_angstrom": [10.5, 10.5, 30.0], "elements": "O O O Si O O Si O O Si Si Si O O Si Si O Si O Si O Si Si Si O O Si O Si O O O Si Si O O Si O O Si O O Si O O O O O O O O O O Si O Si Si O O Si O O O O O O O O Si O O O O O O O Hf Hf Hf Hf Hf Hf O Hf O Hf O O O O Hf O Hf O O O Hf O O Hf O O O O O O Hf Hf O O O O Hf Hf O O O O O O O O O O Hf O O O O O Hf Hf Hf Hf O Hf O Hf O O O O O Hf O O O Ce Ce O O O O O Y Ce O O O O Y O Ce Y Y O", "tags": "1001000010000011101111011111001000101000010000101111001100011000011101012112222121111112122211222211221111112121212121112122212122112222121212211111111111111111111111", "positions_angstrom": [[0.36, 10.157, 13.632], [1.394, 6.51, 7.746], [8.62, 4.161, 5.489], [0.718, 6.615, 11.439], [8.257, 10.079, 9.029], [5.277, 7.773, 5.961], [3.845, 8.242, 6.529], [9.301, 0.424, 6.927], [4.87, 8.728, 10.008], [4.896, 7.31, 9.239], [1.675, 0.043, 9.115], [8.517, 4.153, 8.617], [9.757, 8.275, 7.66], [2.667, 0.768, 8.078], [8.153, 10.0, 10.665], [7.17, 2.395, 11.358], [6.052, 2.534, 12.518], [6.628, 7.547, 6.815], [4.519, 6.109, 10.227], [3.477, 0.963, 11.309], [4.065, 1.993, 10.216], [5.194, 9.729, 15.249], [4.367, 3.67, 6.532], [5.367, 9.032, 11.476], [9.588, 9.551, 11.247], [10.295, 5.301, 11.774], [8.727, 4.907, 11.526], [0.426, 7.748, 12.54], [2.022, 5.938, 6.364], [6.277, 7.185, 8.382], [6.976, 9.055, 11.334], [3.202, 4.806, 6.397], [3.911, 0.792, 7.067], [8.727, 9.536, 7.578], [6.493, 2.705, 9.892], [3.847, 7.892, 8.133], [10.016, 9.082, 12.763], [3.892, 2.138, 6.109], [4.679, 3.568, 8.121], [0.535, 7.675, 8.467], [0.061, 2.708, 6.658], [8.42, 3.338, 11.795], [7.195, 4.681, 6.159], [7.486, 8.92, 6.747], [1.434, 8.998, 8.711], [0.747, 5.16, 5.647], [4.644, 10.426, 11.89], [3.81, 9.864, 6.286], [0.262, 7.071, 9.953], [7.796, 0.933, 11.277], [4.772, 7.715, 12.305], [4.538, 5.275, 12.811], [7.202, 4.192, 7.697], [10.064, 4.243, 6.308], [7.737, 5.783, 12.476], [3.945, 6.334, 11.755], [5.148, 2.332, 9.05], [7.341, 6.294, 6.098], [0.371, 0.977, 8.913], [2.953, 6.672, 16.323], [2.264, 0.133, 10.625], [2.702, 7.331, 5.774], [9.688, 4.899, 7.76], [8.979, 2.593, 8.734], [5.714, 4.137, 5.681], [4.348, 5.874, 15.858], [1.846, 5.508, 16.647], [8.352, 5.04, 9.949], [9.943, 1.676, 7.782], [2.332, 6.34, 11.614], [5.21, 1.019, 8.063], [3.095, 1.755, 12.664], [9.317, 0.646, 24.236], [6.231, 5.125, 17.652], [9.413, 9.388, 20.549], [0.568, 3.039, 22.22], [2.32, 4.456, 22.701], [0.568, 1.794, 23.808], [7.573, 7.038, 23.811], [9.365, -0.021, 18.113], [5.82, 4.457, 22.701], [4.773, 3.883, 16.833], [2.249, 7.857, 15.531], [7.78, 2.117, 20.248], [9.76, 1.518, 19.582], [0.72, 8.344, 20.11], [5.718, 1.801, 20.052], [7.579, 8.288, 22.229], [4.12, 9.985, 18.49], [0.569, 5.567, 22.421], [9.32, 9.702, 22.714], [0.571, 8.288, 22.228], [2.396, 0.483, 18.702], [9.155, 3.982, 20.564], [9.323, 8.334, 24.19], [2.319, 8.336, 24.184], [7.569, 1.791, 23.806], [2.317, 3.089, 24.176], [5.866, 4.383, 20.528], [7.988, 3.412, 16.58], [9.318, 3.087, 24.181], [4.068, 0.318, 22.417], [8.528, 6.708, 20.101], [0.44, 6.966, 18.585], [5.88, 9.396, 20.653], [2.257, 4.333, 20.58], [7.454, 5.212, 19.403], [2.073, 5.616, 18.866], [4.071, 5.571, 22.413], [6.116, 7.166, 19.259], [5.816, 3.088, 24.172], [2.248, 1.866, 20.091], [2.317, 9.704, 22.71], [5.664, 0.81, 18.186], [2.324, 5.894, 24.229], [1.504, 1.126, 16.951], [7.571, 0.314, 22.422], [2.279, 6.992, 20.309], [0.757, 9.73, 18.594], [2.318, 9.599, 20.523], [2.318, 0.648, 24.232], [7.526, 0.345, 19.099], [0.567, 0.316, 22.423], [4.066, 3.044, 22.218], [5.818, 9.705, 22.71], [3.794, 4.522, 18.528], [5.82, 5.894, 24.228], [3.463, 3.177, 15.473], [7.575, 3.039, 22.22], [7.571, 5.567, 22.417], [7.613, 8.488, 20.066], [4.092, 3.141, 20.038], [4.067, 1.794, 23.802], [4.072, 7.04, 23.808], [9.32, 5.892, 24.234], [9.32, 4.454, 22.706], [4.0, 2.082, 18.197], [0.571, 7.039, 23.812], [7.666, 3.17, 18.626], [5.822, 8.336, 24.181], [5.268, 8.144, 14.97], [4.07, 8.293, 22.225], [5.816, 0.648, 24.23], [0.492, 3.016, 20.128], [8.679, 5.294, 17.596], [6.028, 2.231, 16.681], [0.843, 3.943, 18.425], [5.947, 7.294, 17.106], [9.631, 7.033, 16.876], [3.778, -0.003, 15.22], [7.633, 7.136, 15.761], [6.173, 0.145, 14.314], [3.445, 7.164, 17.847], [8.304, 8.613, 18.067], [1.527, 9.889, 15.389], [4.705, 1.992, 14.029], [9.994, 9.258, 16.316], [6.059, 9.779, 16.693], [6.53, 4.231, 15.192], [8.634, 1.186, 16.672], [8.144, 9.942, 15.204], [8.679, 8.748, 13.592], [6.237, 6.032, 13.95], [1.231, 3.282, 16.349], [4.114, 8.24, 19.99], [9.718, 3.574, 15.734]]}, "run_times": ["melt and quench of 2 cells with the learned potential PET-MAD, 64 runs (166 atoms): 2,122 to 6,489 s each on 4 vCPUs (AMD EPYC, Intel Xeon).", "r²SCAN relaxation, 128 runs (166 atoms): 437 to 18,633 s each on 16 vCPUs (AMD EPYC, Intel Xeon).", "HSE06 single point, 4 runs (166 atoms): 492 to 839 s each on 16 vCPUs (AMD EPYC)."]}